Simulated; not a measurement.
{"formula": "Mg2SiO4", "space_group": "I-42d", "property": "band gap", "method": {"name": "HSE06, without phonons or spin–orbit coupling, but for the values that name the coupling", "program": "dft"}, "notes": ["HSE06's band edges were sought on its k-mesh, at points where the ground state's bands lie at or near their edges, and where its own levels pointed to a narrower gap. So a place that symmetry doesn't fix is usually taken from those bands, and is only rough.", "Coordinates of k are in the reciprocal axes of the conventional cell."], "values": {"band_gap_eV": 6.39, "gap_type": "indirect", "valence_top_at": "near k = (0.29, 0, 0)", "conduction_bottom_at": "Γ", "least_direct_gap_eV": 6.44, "least_direct_gap_at": "Γ", "band_gap_with_spin_orbit_eV": 6.39}, "measured": ["Measured on Mg2SiO4 (forsterite, Pnma): band gap 8.7 eV (300 K, normal-incidence specular reflectance).", "Measured on Mg2SiO4 (forsterite, Pnma): band gap 8.8 eV.", "Measured on Mg2SiO4 (forsterite, Pnma): band gap 7.8 eV.", "Measured on Mg2SiO4 (forsterite, Pnma): band gap 8.8 eV (298 K, approximate value)."], "structure": {"cell": {"a": 6.933, "c": 6.442}, "sites": [["Mg", "8d", 0.3146, 0.25, 0.125], ["Si", "4a", 0, 0, 0], ["O", "16e", 0.016, 0.1992, 0.8652]], "relaxed_in": "r²SCAN", "starting_structure": "a calculated one from the Alexandria database"}, "ground_state": {"method": "r²SCAN", "program": "dft", "energy_above_hull_meV_per_atom": 59, "band_gap_eV": 5.35, "magnetic_order": "none"}, "notes_on_the_results": {"notes": ["At their nearest, the two edges' k-points lie 0.26 Å⁻¹ apart.", "Spin–orbit coupling doesn't change the gap in r²SCAN on this structure, and so is taken not to change HSE06's.", "The remaining notes are on the crystal's structure and ground state.", "The crystal lies 59 meV per atom above another structure of this formula, a measured one (COD 9014297) in space group Pnma."], "on_the_method": {"known_error": "In our tests on 19 crystals other than halides to which it gave over 6 eV, HSE06 missed the measured gap, mostly an edge of absorption, by 0.65 eV on average, and was usually too narrow."}}, "run_times": {"this_property": ["HSE06 single point with band energies (14 atoms, 32 k-points, bands at 1 k-point): 11 s on 16 vCPUs (AMD EPYC).", "r²SCAN+SOC single point with band energies (14 atoms, 4×4×4 k-mesh, with a search for the band edges over many further k-points): 16 s on 16 vCPUs (AMD EPYC).", "Together these used 7.2 vCPU-minutes.", "Of these, the runs added for a study of the band edges with spin–orbit coupling (methods run: r²SCAN+SOC) used 4.3 vCPU-minutes.", "A calculation may also rest on runs that weren't added for it."]}}